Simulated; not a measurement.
{"subject": "Diffusion of one O adatom on Os(0001)", "series": ["Adatoms on Os(0001), in which the adatom changes", "O adatoms on metals' close-packed faces, in which the substrate's metal changes"], "substrate": "The cell has Os₆₄ and one adatom, in 10.92 × 10.92 Å at 60°, and is 22.0 Å high. It was cut from the hcp crystal (a = 2.731 Å in r²SCAN+rVV10, and r²SCAN+rVV10's c/a of 1.578), with close-packed rows along x, and its lowest 32 atoms are held. The clean slab was relaxed in each semilocal method, also from one random shake, which found nothing lower by over 0.02 eV. No other reconstruction was tried, whatever the real face does.", "method": {"r²SCAN+rVV10": "Plane-wave PAW in the DFT code, with a cutoff of 570 eV (the middle of a smooth one), 3 × 3 k-points centred on Γ, Gaussian smearing of 0.15 eV extrapolated to zero, and a dipole correction. Sites and saddles were run without spin, unless a test of each found a lower magnetic state. Each site and saddle is converged to 0.03 eV/Å on DFT's own forces, and each saddle's DFT curvature along its path is negative or nearly zero, unless a doubt says otherwise. Forces had an SCF tolerance of 1e-6 eV an atom, which is looser than the default. Each energy had the default, and the program's search for lower electronic states.", "PBEsol": "Converged in the same way at its own lattice constant (-0.1%), with a cutoff of 510 eV. Its points began at r²SCAN+rVV10's, and it had no search of its own for other sites or paths.", "RPBE": "Converged in the same way at its own lattice constant (+1.2%), with a cutoff of 510 eV. Its points began at r²SCAN+rVV10's, and it had no search of its own for other sites or paths.", "search": "The learned potential PET-MAD-S v1.6.0, corrected to this case's 15 r²SCAN+rVV10 points, proposed the structures. From 6 unlike places it found 3 sites and traced 3 paths between sites. Exchange with the surface's atoms isn't covered. Every energy here is DFT's, but which sites a saddle joins, and the stability of each point in other directions, rest on that corrected potential.", "left_out": "The energies have no zero-point or thermal part, and no spin–orbit coupling. The cell is neutral, and the surface has no defects but those named."}, "known_errors": ["Against 87 measured barriers on flat faces, mostly of metals, r²SCAN+rVV10's median error is 26% (0.08 eV), more often too high than too low, which misses our mark of 20%. Between cases that share an adatom or a substrate and differ by over 0.1 eV, it has the right order in 169 of 186 pairs, with a mean error of 47% of the mean difference. The measurements have errors too, and those of different laboratories sometimes differ severalfold. On the 67 that all three have, the median errors are 25% in r²SCAN+rVV10, 26% in PBEsol and 19% in RPBE.", "Against 26 measured adsorption energies of metal atoms, nearly all on metals, r²SCAN+rVV10's median error is 26% (0.53 eV; always guessing the measured median gives 15%), and it binds too strongly in 21. That misses our mark of 10%.", "A harder search from other starts, begun on another potential, was made for 24 random cases of this sort. It changed none of 31 barriers by over 0.03 eV, and 2 more had a value in only one of the searches. Rearranged structures are only met by chance, and it met one over 0.1 eV below the usual search's lowest in 1 of those cases. In one its lowest site was 1.6 eV (20%) higher.", "In 15 random cases on flat metals, two more layers with a finer k-mesh and more vacuum changed barriers by a mean of 0.01 eV (2% of their mean size) and at most 0.03 eV, and adsorption energies by a mean of 0.04 eV (1% or less of their mean size) and at most 0.14 eV. In 1 case the larger cell gave no barrier. In one more the two cells' lowest sites were unlike structures, 2.8 eV apart.", "In 11 random cases on flat metals, a wider cell changed barriers by a mean of 0.01 eV (3% of their mean size) and at most 0.07 eV, and adsorption energies by a mean of 0.04 eV (1% of their mean size) and at most 0.11 eV. In one more the two cells' lowest sites were unlike structures, 1.1 eV apart."], "meanings": "An adsorption energy is from the clean slab and the free atom, and is negative where the atom binds. A barrier for hopping is the highest saddle on the lowest route that was found from the adatom's lowest site to a copy of it, less that site's energy. A structure counts as rearranged, and not as a site, if an atom of the slab has left its place, or if the adatom lies over 2 Å below where it would touch the slab from above (by covalent radii).", "energies_eV": {"barrier for hopping, in the easiest direction": {"r²SCAN+rVV10": 0.819, "PBEsol": 0.751, "RPBE": 0.667}, "adsorption energy": {"r²SCAN+rVV10": -5.798, "PBEsol": -6.307, "RPBE": -5.318}}, "agreement_between_methods": ["The barrier for hopping spans 0.152 eV among these 3 methods, or 20% of their mean size.", "The adsorption energy spans 0.989 eV among these 3 methods, or 17% of their mean size.", "They agree on the sign of each energy that more than one of them gives."], "rates_per_second": {"about": "At 25, 100, 250 and 400 °C, for crossing one copy of that saddle from the site that its barrier counts from, by transition-state theory with no tunnelling or recrossing. Every method takes r²SCAN+rVV10's prefactors, which treat the adatom alone, on a held slab, as a quantum harmonic oscillator. The prefactors haven't been checked against measurements, and an error of 0.1 eV in a barrier changes a rate 49-fold at 25 °C and 5.6-fold at 400 °C.", "hopping, in the easiest direction": {"prefactor": "1.4e13, 1.4e13, 1.3e13, 1.3e13 (from vibrations of 12.1, 12.1 and 15.0 THz at the site, and 10.6 and 16.5 THz across the saddle)", "r²SCAN+rVV10": "2.1e-1, 1.2e2, 1.7e5, 9.5e6", "PBEsol": "2.9e0, 9.9e2, 7.6e5, 3.1e7", "RPBE": "7.7e1, 1.3e4, 4.9e6, 1.3e8", "fastest_over_slowest": "3.7e2, 1.1e2, 29, 14"}}, "routes_in_r²SCAN+rVV10": {"barrier for hopping, in the easiest direction": "Routes of this height span the whole plane. On the corrected potential one of them has 2 moves, of 1.6 and 1.6 Å, and advances by (1.4, 2.4) Å."}, "sites_and_saddles_in_r²SCAN+rVV10": {"lowest site": {"place": "an hcp hollow (above an atom of the second layer)", "nearest_neighbours_A": "3 Os at 2.03", "height_over_the_clean_slab's_outermost_atom_A": 1.2, "most_displaced_atom_of_the_slab": "Os, by 0.12 Å", "adatom's_Bader_charge_e": -0.96, "adatom's_Hirshfeld_moment_muB": 0.0, "change_in_the_work_function_eV": -0.01, "atoms_around_the_adatom_A": "O 0.00 0.00 0.00; Os -1.45 -0.84 -1.14; Os 0.00 1.68 -1.14; Os 1.45 -0.84 -1.14; Os 0.00 0.00 -3.32; Os 2.78 1.60 -1.21; Os -2.78 1.60 -1.21; Os 0.00 -3.21 -1.21"}, "saddle of the hop": {"energy_over_the_lowest_site_eV": 0.819, "place": "a bridge", "nearest_neighbours_A": "2 Os at 1.97", "height_over_the_clean_slab's_outermost_atom_A": 1.46, "most_displaced_atom_of_the_slab": "Os, by 0.11 Å", "adatom's_Bader_charge_e": -0.89, "adatom's_Hirshfeld_moment_muB": 0.0, "change_in_the_work_function_eV": 0.07, "adatom's_rough_share_of_the_motion_along_the_path": 0.93, "atoms_around_the_adatom_A": "O 0.00 0.00 0.00; Os -1.40 0.04 -1.38; Os 1.40 0.04 -1.38; Os 0.00 -2.30 -1.47; Os 0.00 2.53 -1.45; Os 0.00 0.88 -3.56; Os -2.75 -2.28 -1.45; Os 2.76 -2.28 -1.45; Os -2.75 2.48 -1.46; Os 2.75 2.48 -1.46; Os 1.37 -1.47 -3.54; Os -1.37 -1.47 -3.54"}, "other site 1": {"energy_over_the_lowest_site_eV": 0.45, "place": "an fcc hollow (above no atom of the second layer)", "nearest_neighbours_A": "3 Os at 2.07", "height_over_the_clean_slab's_outermost_atom_A": 1.43, "most_displaced_atom_of_the_slab": "Os, by 0.06 Å", "adatom's_Bader_charge_e": -0.91, "adatom's_Hirshfeld_moment_muB": 0.0, "change_in_the_work_function_eV": 0.1, "atoms_around_the_adatom_A": "O 0.00 0.00 0.00; Os 0.00 -1.54 -1.38; Os -1.34 0.77 -1.38; Os 1.34 0.77 -1.38; Os 2.78 -1.60 -1.42; Os 0.00 3.21 -1.42; Os -2.78 -1.60 -1.42; Os 1.37 -0.79 -3.52; Os 0.00 1.58 -3.52; Os -1.37 -0.79 -3.52"}}, "clean_surface": {"work_function_eV": {"r²SCAN+rVV10": 5.48, "PBEsol": 5.47, "RPBE": 5.2}, "top_layer's_d_band_centre_from_the_Fermi_level_eV": {"r²SCAN+rVV10": {"Os": -1.7}}}, "free_atom": {"moment_muB": {"r²SCAN+rVV10": 2.0, "PBEsol": 2.0, "RPBE": 2.0}}, "run_times": ["r²SCAN+rVV10 relaxation of a bulk metal in the DFT code (2 atoms): 18 s on 8 vCPUs (AMD EPYC).", "r²SCAN+rVV10 relaxation of a clean slab (64 atoms): 483 s on 16 vCPUs (AMD EPYC).", "search for sites and paths on the learned potential PET-MAD-S v1.6.0 (65 atoms): 90 s on 8 vCPUs (AMD EPYC).", "r²SCAN+rVV10 single points that steer the search in the DFT code, 2 runs (65 atoms): 13 to 19 s each on one H100.", "search for sites and paths on the learned potential PET-MAD-S v1.6.0, corrected to the DFT points so far, 4 runs (65 atoms): 105 to 165 s each on 8 vCPUs (Intel Xeon).", "r²SCAN+rVV10 points that settle a minimum, and its search for lower states, in the DFT code, 2 runs (65 atoms): 55 to 59 s each on one H100.", "r²SCAN+rVV10 points that settle a saddle, and its search for lower states, in the DFT code (65 atoms): 58 s on one H100.", "r²SCAN+rVV10 single point of a clean slab, with the search for lower states, in the DFT code (64 atoms): 1,715 s on 16 vCPUs (Intel Xeon).", "r²SCAN+rVV10 states of a free atom in the DFT code (1 atoms): 51 s on 8 vCPUs (AMD EPYC).", "r²SCAN+rVV10 single points for the adatom's vibrations in the DFT code, 2 runs (65 atoms): 23 to 27 s each on one H100.", "PBEsol relaxation of a bulk metal in the DFT code (2 atoms): 9 s on 8 vCPUs (AMD EPYC).", "PBEsol relaxation of a clean slab, 2 runs (64 atoms): 23 to 319 s each on 16 vCPUs (AMD EPYC).", "PBEsol single point of a clean slab, with the search for lower states, in the DFT code (64 atoms): 28 s on one H100.", "PBEsol states of a free atom in the DFT code (1 atoms): 16 s on 8 vCPUs (AMD EPYC).", "PBEsol points that settle a minimum, and its search for lower states, in the DFT code (65 atoms): 38 s on one H100.", "PBEsol points that settle a saddle, and its search for lower states, in the DFT code (65 atoms): 42 s on one H100.", "RPBE relaxation of a bulk metal in the DFT code (2 atoms): 9 s on 8 vCPUs (AMD EPYC).", "RPBE relaxation of a clean slab, 2 runs (64 atoms): 32 to 323 s each on 16 vCPUs (AMD EPYC).", "RPBE single point of a clean slab, with the search for lower states, in the DFT code (64 atoms): 40 s on one H100.", "RPBE states of a free atom in the DFT code (1 atoms): 16 s on 8 vCPUs (AMD EPYC).", "RPBE points that settle a minimum, and its search for lower states, in the DFT code (65 atoms): 39 s on one H100.", "RPBE points that settle a saddle, and its search for lower states, in the DFT code (65 atoms): 56 s on one H100."]}